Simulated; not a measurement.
{"formula": "Ta6MoPd", "space_group": "I4/mmm", "property": "relaxed structure and formation energy", "method": {"name": "r²SCAN", "program": "dft", "known_error": "On alloys and other crystals with few anions or none in our tests, it missed measured formation enthalpies by 0.05 eV per atom and volumes by 1.5% on average. Its competing phases and elements may have used any of our builds. Put on one zero, their energies agreed within 0.13 meV per atom in nine of ten, but about one magnetic run in fifty ended in another state."}, "notes": ["A learned potential took the relaxation's first steps, and DFT finished it. No distortion of lower symmetry was looked for, except any that an order of spins or orbitals brings, so the crystal may be unstable against one.", "The values with spin–orbit coupling rest on a further run, with no atom moved. All the others leave it out.", "The hull is built from a list of measured and predicted phases of these elements, in the same method. Most of those were relaxed by a learned potential and then loosely by DFT, which in a few left the potential's cell as it was.", "In our tests the cohesive energies of 22 transition metals missed by 0.4 eV per atom on average, and a compound carries its elements' errors in proportion.", "The states at the Fermi level are averaged over about 0.1 eV.", "A label such as Ta1 counts that element's sites, in the structure's order.", "The formation energy is relative to bcc Ta, bcc Mo and fcc Pd (ferromagnetic in r²SCAN, unlike the real metal; the moments lower that metal by about 10 meV per Pd atom).", "Our list of phases has no other structure of this formula, so none was compared."], "values": {"formation_energy_eV_per_atom": -0.138, "energy_above_hull_meV_per_atom": 26, "cohesive_energy_eV_per_atom": 7.32, "band_gap_eV": 0.0, "states_at_fermi_level_per_eV_per_atom": 0.5, "unenhanced_sommerfeld_coefficient_mJ_per_K2_per_mol_of_atoms": 1.17, "density_g_per_cm3": 15.49, "volume_Å3_per_atom": 17.27, "magnetic_order": "none", "formation_energy_with_spin_orbit_eV_per_atom": -0.142, "band_gap_with_spin_orbit_eV": 0.0, "states_at_fermi_level_with_spin_orbit_per_eV_per_atom": 0.5, "dimensions_of_bonding": 3, "is_polar": false, "nearest_neighbours_Å": {"Ta–Mo": 2.8, "Ta–Pd": 2.8, "Ta–Ta": 2.83}, "neighbours": {"Ta1": "12 Ta (4 at 2.83, 4 at 2.86 and 4 at 3.22 Å), 1 Mo at 3.30 Å and 1 Pd at 3.36 Å", "Ta2": "2 Mo at 2.80 Å, 2 Pd at 2.80 Å and 10 Ta (4 at 2.83 to 2.86 and 6 at 3.22 to 3.41 Å)", "Mo": "10 Ta (8 at 2.80 and 2 at 3.30 Å) and 4 Pd at 3.22 Å", "Pd": "10 Ta (8 at 2.80 and 2 at 3.36 Å) and 4 Mo at 3.22 Å"}, "lowest_mixture_of_other_formulas": [{"formula": "Ta5Mo2", "space_group": "C2/m", "share_of_atoms": 0.438, "formation_energy_eV_per_atom": -0.141, "structure_is_from": "Alexandria"}, {"formula": "Ta8Pd", "space_group": "I4/mmm", "share_of_atoms": 0.281, "formation_energy_eV_per_atom": -0.096, "structure_is_by_analogy": true}, {"formula": "Ta2Pd", "space_group": "P4/nmm", "share_of_atoms": 0.281, "formation_energy_eV_per_atom": -0.267, "structure_is_from": "OQMD"}], "energy_above_that_mixture_meV_per_atom": 26}, "structure": {"cell": {"a": 4.555, "c": 13.317}, "sites": [["Ta", "4e", 0, 0, 0.248], ["Ta", "8g", 0, 0.5, 0.1221], ["Mo", "2a", 0, 0, 0], ["Pd", "2b", 0, 0, 0.5]], "relaxed_in": "r²SCAN", "before_relaxation": {"source": "a calculated one from the Alexandria database", "space_group": "I4/mmm", "cell": {"a": 4.594, "c": 13.276}, "sites": [["Ta", "4e", 0, 0, 0.2481], ["Ta", "8g", 0, 0.5, 0.1228], ["Mo", "2a", 0, 0, 0], ["Pd", "2b", 0, 0, 0.5]]}}, "notes_on_the_results": {"notes": ["No lower state came from starting with parallel spins."]}, "run_times": {"relaxation_and_ground_state": ["The learned potential PET-MAD, first guess at the structure, which DFT may not use (8 atoms): 11 s on 4 vCPUs (AMD EPYC).", "r²SCAN single point, 5 runs (8 atoms): from 7 s (243 k-points, light settings) to 17 s (800 k-points) on 4 vCPUs (AMD EPYC), summing to 61 s.", "r²SCAN relaxation (8 atoms, 256 k-points, 5 steps): 15 s on 4 vCPUs (AMD EPYC).", "r²SCAN single point with band energies (8 atoms, 288 k-points, bands at 153 k-points): 18 s on 4 vCPUs (AMD EPYC).", "r²SCAN single point with density of states (8 atoms, 147 k-points, 1,176-point k-mesh for the density of states): 15 s on 4 vCPUs (AMD EPYC).", "r²SCAN+SOC single point with density of states (8 atoms, 147 k-points, 1,176-point k-mesh for the density of states): 17 s on 16 vCPUs (AMD EPYC).", "Together these used 13 vCPU-minutes."]}}